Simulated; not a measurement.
{"formula": "CsLiSnSe2", "space_group": "C2/m", "property": "orbital make-up of the electronic states", "method": {"name": "r²SCAN+rVV10, with Löwdin's projections of the states", "program": "our DFT code", "known_error": "In our tests on 61 crystals, our DFT code and VASP agreed within 0.05 eV on a centre and 1 point on a share nine times in ten, but another choice of orbitals often changes a share by 10 to 60% of itself, and typically moves a centre by 0.1 eV, or by 0.3 for an early metal's d and 0.7 for a metal's p."}, "notes": ["Our DFT code projects the states on free atoms' orbitals, made orthogonal by Löwdin's method, and our own script averages over energy, so counts and shares are approximate.", "A shell's centre is the mean energy of the middle 80% of its filled states, over all its element's atoms, and its marks are the means around their 10% and 90% points. Its count includes its share of the bonds, so a formally empty shell has one too.", "Energies are from the valence-band top, and states are counted down to −17 eV. A shell may have gaps between its marks, so its centre is a mean and needn't be a level. Weight in a distant band can pull a mark far out, and the centre too.", "The shares of the highest filled and the lowest empty state are means over any states that are degenerate with them. Those within 0.3 eV can differ, since a flatter band nearby can outweigh that state.", "The rest of the states lies in shells that aren't named, such as most elements' outer s, or in no orbital, as between the atoms. Most metals' empty p shells aren't projected on, so their neighbours' counts and shares take in part of that weight.", "The empty d shell of Cs isn't projected on, so the other atoms' shares take in part of that weight.", "These states are calculated without spin–orbit coupling, which would split Cs 5p, Se 4p and Sn 5p.", "The remaining notes are on the crystal's structure and ground state.", "The gap in r²SCAN+rVV10 is typically 20 to 30% too narrow, by our tests."], "structure": {"cell": {"a": 15.865, "b": 4.239, "c": 9.85, "beta": 93.32}, "sites": [["Cs", "4i", 0.1465, 0, 0.3062], ["Li", "4i", 0.2015, 0, 0.9297], ["Sn", "4i", 0.4307, 0, 0.234], ["Se", "4i", 0.163, 0, 0.6727], ["Se", "4i", 0.3629, 0, 0.9858]], "relaxed_in": "r²SCAN+rVV10", "starting_structure": "a calculated one from the Alexandria database"}, "values": {"filled_shells": {"Cs 5p": {"electrons_per_atom": 6.0, "centre_eV": -8.6, "lower_mark_eV": -8.9, "upper_mark_eV": -8.4}, "Sn 5s": {"electrons_per_atom": 1.7, "centre_eV": -5.68, "lower_mark_eV": -9.3, "upper_mark_eV": -0.8}, "Sn 5p": {"electrons_per_atom": 2.0, "centre_eV": null, "lower_mark_eV": null, "upper_mark_eV": -0.7}, "Se 4p": {"electrons_per_atom": 4.9, "centre_eV": -1.83, "lower_mark_eV": -4.0, "upper_mark_eV": -0.6}}, "shares_within_0.3_eV_of_the_valence_band_top_percent": {"Se 4p": 70, "Sn 5p": 13, "Sn 5s": 12, "the rest": 5}, "shares_within_0.3_eV_of_the_conduction_band_bottom_percent": {"Sn 5p": 61, "Se 4p": 8, "Sn 5s": 5, "the rest": 26}, "shares_of_the_highest_filled_state_percent": {"Se 4p": 71, "Sn 5s": 15, "Sn 5p": 10, "the rest": 4}, "shares_of_the_lowest_empty_state_percent": {"Sn 5p": 59, "Sn 5s": 5, "Se 4p": 3, "the rest": 33}}, "ground_state": {"method": "r²SCAN+rVV10", "program": "our DFT code", "energy_above_hull_meV_per_atom": 73, "magnetic_order": "none"}, "notes_on_the_results": {"notes": ["Part of Sn 5p lies far down, among the s bands, which pull its lower mark down to −10.2 eV, and can pull its centre too, which comes out at −2.85 eV, so neither is given as a value.", "The highest energy at which Cs 5p holds most of the states is −8.30 eV, and the next band begins 1.60 eV above that."]}, "run_times": {"this_property": ["Our DFT code, r²SCAN+rVV10 single point with density of states (10 atoms, 108 k-points, 1,176-point k-mesh for the density of states): 52 s on 16 vCPUs (Intel Xeon)."]}}